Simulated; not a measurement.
{"defect": "interstitial O", "place": "0.6 Å into the orthorhombic Hf₀.₅Zr₀.₅O₂ from interface 1, orthorhombic Hf₀.₅Zr₀.₅O₂(100) under amorphous Al₂O₃", "stack": "orthorhombic Hf₀.₅Zr₀.₅O₂(100) on amorphous Al₂O₃", "series": ["interstitial O in a stack of orthorhombic Hf₀.₅Zr₀.₅O₂(100) on amorphous Al₂O₃, by its depth at interface 1, orthorhombic Hf₀.₅Zr₀.₅O₂(100) under amorphous Al₂O₃"], "model": "The clean cell has 285 atoms and is 11.3 × 11.3 Å in the plane. It repeats 13 Å of orthorhombic Hf₀.₅Zr₀.₅O₂ and 11 Å of amorphous Al₂O₃, with no vacuum. The periodic stack has 13 Å of orthorhombic Hf₀.₅Zr₀.₅O₂(100), at its own lattice, and 11 Å of amorphous Al₂O₃, with two abrupt interfaces and no hydrogen. The crystal's longest axis is normal to the interfaces, so it is polarised along them, and not across them. The glass was melted and quenched between the crystal's faces, with springs to keep the crystal whole, on the learned potential NEP89, and then annealed on the learned potential PET-MAD, while a restraint kept the layers from polarising along the normal. This one was chosen from 8 that r²SCAN relaxed, by their energies, gaps, built-in fields and odd coordinations. It was made with Hf, of which Zr then replaced half, in an ordered pattern. r²SCAN aged it by keeping whichever of 322 local disturbances lowered it, and relaxed its atoms and its period. The disorder of so small a cell leaves a built-in field of about 0.3 V/nm in the orthorhombic Hf₀.₅Zr₀.₅O₂, in r²SCAN. It is one model of many possible local structures.", "method": "Plane-wave PAW DFT in our DFT code, with waves that fade out about a cutoff of 510 eV and end at 561, the one k-point (¼, ¼, ¼) and 0.01 eV of Gaussian smearing. The meta-GGA r²SCAN and the screened hybrid HSE06 each relaxed all the atoms, at a fixed lattice. The learned potential PET-MAD, which knows no charge, relaxed 109 starts near this site and proposed 32 forms. Rough neutral single points, and then the relaxed states' orbitals, suggested which charges could be stable with the Fermi level between about 0.0 and 5.8 eV on HSE06's scale below. No charge past ±4 was tried, nor past ±2 in a cell that differs from the clean one only by an O atom or an added H. r²SCAN relaxed the likeliest forms, and some that were built by rule, with the charge +2, +1, 0, −1 or −2. In each charge that it held, it also relaxed any new form among the lowest two that another learned potential found from those forms and 32 or more distortions. That search had two rounds, whose starts and forms are counted together, repeats included. The second had more and other distortions, and handed up to twice as many forms to r²SCAN. HSE06 relaxed the lowest of them and further starts, with the charge +2, +1, 0, −1 or −2. Each charge's lowest state was then solved again, in every functional, with a free spin and a search for lower electronic states. A charge counts only if it stays at the defect. Its periodic images are removed by this study's own solution of Komsa and Pasquarello's model, with a Gaussian charge and a fitted dipole between layers of calculated permittivity, lined up at the far atoms. As a check, HSE06 relaxed each state again in a cell of twice the area, without that search. A layer's band edges are calculated apart, in the same functional on a k-mesh, and lined up by the potential at its inner atoms. They are the bulk material's, and lack a thin layer's confinement, though a monolayer's are those of the lone sheet. A crystal's have r²SCAN's shift from spin–orbit coupling, which nothing else has, and a glass's lie in the tails of its bands. No energy has vibrations or temperature.", "known_errors": "Against 10 measured levels of dangling bonds at Si and SiC under SiO₂, HSE06 was 0.58 eV off on average (28% of the gap). That failed our check, as it did no better between like cases than predicting no change. On Si its +1/0 levels were on average 0.31 eV too low (28%), and its 0/−1 levels 0.13 eV too high (12%). On SiC those of a C adatom over a second-layer C, which may not be the measured centre, were 2.01 eV too high (62%). Against 46 measured levels of main-group defects in bulk crystals, placed in the middle of such stacks' channels, HSE06 gave a value for 43, and was 0.13 eV off on average (7% of the gap). That missed our marks, but beat predicting no change between like cases. Against 24 measured levels of transition metals placed likewise, HSE06 was 0.18 eV off on average (13% of the gap). That passed our check. Against 9 measured levels in insulators, which are less surely assigned, HSE06 gave a value for 7, and was 0.54 eV off on average (8% of the insulator's calculated gap), mostly too low. That missed our marks, but beat predicting no change between like cases. Against 36 measured valence offsets at insulators, HSE06 was 0.73 eV off on average (36% of their size), mostly too low. That missed our marks, but beat predicting no change between like cases. HSE06's isotropic hyperfine couplings were a median of 22% from 9 measured ones. That missed our marks, but beat predicting no change between like cases. A 4×4 k-mesh moved r²SCAN's formation energies of seven defects by up to 0.03 eV (about 1%) in a stack on Si that is 12 Å wide, and a Si vacancy's by 0.18 eV (about 5%) in one of 11 Å. The search for forms had one round unless the method says two, and it can miss a lower one, above all in a glass. After one round, a harder search put some charge over 0.1 eV lower in r²SCAN in 18 of 70 random defects, by 0.55 eV on average (19% of those formation energies) and up to 1.3. After two, a third round did so in 8 of 50 others, by 0.47 eV on average (23% of those formation energies) and up to 1.0. A state with fewer than two unpaired electrons had our DFT code's light search for lower electronic states, and its standard one lowered none of 180 such states. In 139 defects, VASP's r²SCAN levels on the same structures differed by 0.02 eV on average (0.8% of the first layer's HSE06 gap).", "notes": ["In HSE06's charge +2 two separate pairs of anions have bonded to each other (O128–O137 and O130–O286). A neutral interstitial makes one such peroxide, and the second takes the two holes. A level that makes it may be the stack's own, and the search reaches it beside only some defects.", "In HSE06's charge +2, −1 and −2 the added atom has pushed one of the stack's own over 2 Å away. The place given is the added atom's, and the trap may lie several Å from it.", "In HSE06 the valence band of amorphous Al₂O₃ reaches into the gap of orthorhombic Hf₀.₅Zr₀.₅O₂, to 0.32 eV, so a level or a Fermi level under that lies in that band."], "conventions": "Edges, levels and orbitals count from each functional's own valence edge of orthorhombic Hf₀.₅Zr₀.₅O₂, where that layer comes nearest to the defect. A formation energy has the Fermi level there, and exchanges atoms with O₂ molecules. Atoms keep their numbers in the clean stack. The near atoms' places count from the defect's centre, with z across the layers. Each is at its periodic image nearest that, so a bond may cross the cell's edge. An IAO charge is an atom's charge in our DFT code's intrinsic atomic orbitals. A distortion includes any shift of whole layers against each other, which so small a cell can exaggerate.", "band_edges_eV": {"HSE06": {"orthorhombic Hf₀.₅Zr₀.₅O₂": {"valence": 0.0, "conduction": 5.57}, "amorphous Al₂O₃": {"valence": 0.32, "conduction": 5.76}}, "HISS": {"orthorhombic Hf₀.₅Zr₀.₅O₂": {"valence": 0.0, "conduction": 6.44}, "amorphous Al₂O₃": {"valence": 0.32, "conduction": 6.83}}, "TASK": {"orthorhombic Hf₀.₅Zr₀.₅O₂": {"valence": 0.0, "conduction": 5.2}, "amorphous Al₂O₃": {"valence": 0.42, "conduction": 6.54}}, "r²SCAN": {"orthorhombic Hf₀.₅Zr₀.₅O₂": {"valence": 0.0, "conduction": 4.45}, "amorphous Al₂O₃": {"valence": 0.41, "conduction": 4.78}}, "G₀W₀ from HSE06, in the bulk crystal, on HSE06's scale, with no like correction to the defect's levels": {"known_error": "G₀W₀'s edges aren't shown to be better than the hybrids'. It has no vertex terms or vibrations, its gap of Si is 1.41 eV, or 26% over the 1.12 measured at room temperature, and a start from r²SCAN made seven crystals' gaps 6 to 15% narrower.", "orthorhombic Hf₀.₅Zr₀.₅O₂": {"valence": -0.77, "conduction": 5.62}}}, "lowest held charges as the Fermi level rises through the gap of orthorhombic Hf₀.₅Zr₀.₅O₂": {"HSE06": ["+2", "0", "−2"], "HISS": ["+2", "0", "−2"], "TASK": ["+2", "+1", "0", "−2"], "r²SCAN": ["+2", "0", "−2"]}, "charge_transition_levels": [{"charges": "+2/+1", "eV": {"HSE06": 1.57, "HISS": 2.1, "TASK": 0.68, "r²SCAN": 0.58}, "against orthorhombic Hf₀.₅Zr₀.₅O₂": {"in the gap": ["HSE06", "HISS", "TASK", "r²SCAN"]}, "in_HSE06": {"both_charges_can_be_the_lowest": false, "mass_weighted_distortion_angstrom_root_u": 8.5, "note": "The two charges differ in their bonds, so the distortion and any relaxation energy include that rebonding, which may have a barrier.", "from the edges of orthorhombic Hf₀.₅Zr₀.₅O₂, eV": {"over_valence": 1.57, "under_conduction": 3.99}, "from the edges of amorphous Al₂O₃, eV": {"over_valence": 1.25, "under_conduction": 4.19}, "at the fixed atoms of charge +2": {"vertical_level_eV": 5.62, "relaxation_energy_eV": 4.05}, "eV in a cell of twice the area": 1.59}}, {"charges": "+2/0", "eV": {"HSE06": 1.26, "HISS": 1.73, "TASK": 0.69, "r²SCAN": 0.51}, "against orthorhombic Hf₀.₅Zr₀.₅O₂": {"in the gap": ["HSE06", "HISS", "TASK", "r²SCAN"]}, "in_HSE06": {"both_charges_can_be_the_lowest": true, "mass_weighted_distortion_angstrom_root_u": 18.5, "note": "The two charges differ in their bonds, so the distortion and any relaxation energy include that rebonding, which may have a barrier.", "from the edges of orthorhombic Hf₀.₅Zr₀.₅O₂, eV": {"over_valence": 1.26, "under_conduction": 4.31}, "from the edges of amorphous Al₂O₃, eV": {"over_valence": 0.94, "under_conduction": 4.5}, "eV in a cell of twice the area": 1.27}}, {"charges": "+1/0", "eV": {"HSE06": 0.94, "HISS": 1.35, "TASK": 0.7, "r²SCAN": 0.45}, "against orthorhombic Hf₀.₅Zr₀.₅O₂": {"in the gap": ["HSE06", "HISS", "TASK", "r²SCAN"]}, "in_HSE06": {"both_charges_can_be_the_lowest": false, "mass_weighted_distortion_angstrom_root_u": 17.4, "note": "The two charges differ in their bonds, so the distortion and any relaxation energy include that rebonding, which may have a barrier.", "from the edges of orthorhombic Hf₀.₅Zr₀.₅O₂, eV": {"over_valence": 0.94, "under_conduction": 4.62}, "from the edges of amorphous Al₂O₃, eV": {"over_valence": 0.62, "under_conduction": 4.82}, "at the fixed atoms of charge +1": {"vertical_level_eV": 2.81, "relaxation_energy_eV": 1.87}, "eV in a cell of twice the area": 0.96}}, {"charges": "0/−1", "eV": {"HSE06": 2.85, "HISS": 3.54, "TASK": 1.54, "r²SCAN": 1.75}, "against orthorhombic Hf₀.₅Zr₀.₅O₂": {"in the gap": ["HSE06", "HISS", "TASK", "r²SCAN"]}, "in_HSE06": {"both_charges_can_be_the_lowest": false, "mass_weighted_distortion_angstrom_root_u": 19.8, "note": "The two charges differ in their bonds, so the distortion and any relaxation energy include that rebonding, which may have a barrier.", "from the edges of orthorhombic Hf₀.₅Zr₀.₅O₂, eV": {"over_valence": 2.85, "under_conduction": 2.72}, "from the edges of amorphous Al₂O₃, eV": {"over_valence": 2.53, "under_conduction": 2.91}, "at the fixed atoms of charge −1": {"vertical_level_eV": 0.35, "relaxation_energy_eV": 2.5}, "eV in a cell of twice the area": 2.84}}, {"charges": "0/−2", "eV": {"HSE06": 2.47, "HISS": 3.11, "TASK": 1.51, "r²SCAN": 1.59}, "against orthorhombic Hf₀.₅Zr₀.₅O₂": {"in the gap": ["HSE06", "HISS", "TASK", "r²SCAN"]}, "in_HSE06": {"both_charges_can_be_the_lowest": true, "mass_weighted_distortion_angstrom_root_u": 19.9, "note": "The two charges differ in their bonds, so the distortion and any relaxation energy include that rebonding, which may have a barrier.", "from the edges of orthorhombic Hf₀.₅Zr₀.₅O₂, eV": {"over_valence": 2.47, "under_conduction": 3.1}, "from the edges of amorphous Al₂O₃, eV": {"over_valence": 2.15, "under_conduction": 3.29}, "eV in a cell of twice the area": 2.47}}, {"charges": "−1/−2", "eV": {"HSE06": 2.09, "HISS": 2.67, "TASK": 1.48, "r²SCAN": 1.43}, "against orthorhombic Hf₀.₅Zr₀.₅O₂": {"in the gap": ["HSE06", "HISS", "TASK", "r²SCAN"]}, "in_HSE06": {"both_charges_can_be_the_lowest": false, "mass_weighted_distortion_angstrom_root_u": 7.1, "note": "The two charges differ in their bonds, so the distortion and any relaxation energy include that rebonding, which may have a barrier.", "from the edges of orthorhombic Hf₀.₅Zr₀.₅O₂, eV": {"over_valence": 2.09, "under_conduction": 3.48}, "from the edges of amorphous Al₂O₃, eV": {"over_valence": 1.77, "under_conduction": 3.67}, "at the fixed atoms of charge −1": {"vertical_level_eV": 4.15, "relaxation_energy_eV": 2.06}, "at the fixed atoms of charge −2": {"vertical_level_eV": 0.57, "relaxation_energy_eV": 1.52}, "eV in a cell of twice the area": 2.09}}], "U = E(q+1) + E(q−1) − 2E(q), in eV, by q": {"+1": {"HSE06": -0.63, "HISS": -0.75, "TASK": 0.03, "r²SCAN": -0.13}, "0": {"HSE06": 1.91, "HISS": 2.19, "TASK": 0.83, "r²SCAN": 1.3}, "−1": {"HSE06": -0.76, "HISS": -0.87, "TASK": -0.06, "r²SCAN": -0.31}}, "charge_states": [{"charge": "+2", "formation_energy_eV": {"HSE06": -1.4, "HISS": -2.45, "r²SCAN": 0.05}, "in_HSE06": {"net_spin_moment_mu_B": 0, "atoms": [{"atom": "O286", "bonds_angstrom": {"O130": 1.446, "Al180": 1.935, "Hf47": 2.157, "Zr43": 2.344}, "bond_angles_degrees": [69.6, 100.6, 100.7, 114.0, 121.5, 148.0], "iao_charge": -0.39}, {"atom": "Hf47", "bonds_angstrom": {"O274": 1.994, "O120": 2.081, "O261": 2.101, "O110": 2.12, "O253": 2.124, "O130": 2.137, "O286": 2.157}, "iao_charge": 1.55, "iao_charge_in_the_clean_stack": 1.58}, {"atom": "O137", "bonds_angstrom": {"O128": 1.459, "Zr43": 2.123, "Hf48": 2.158}, "bond_angles_degrees": [70.8, 75.4, 137.7], "iao_charge": -0.39, "iao_charge_in_the_clean_stack": -0.78}, {"atom": "Al180", "bonds_angstrom": {"O211": 1.77, "O253": 1.822, "O265": 1.894, "O286": 1.935, "O237": 1.972, "O149": 1.996}, "iao_charge": 1.2, "iao_charge_in_the_clean_stack": 1.2}], "new_bonds_angstrom": {"Zr43–O286": 2.34, "Hf47–O286": 2.16, "Hf48–O137": 2.16, "O128–O137": 1.46, "O130–O286": 1.45, "Al153–O255": 2.2, "Al180–O286": 1.93}, "broken_bonds_angstrom": {"Hf47–O137": 3.82, "O137–Al180": 3.84}, "largest_move_of_a_host_atom_angstrom": {"within 5 Å": 2.24, "beyond": 0.19}, "included_correction_for_periodic_images_eV": 0.21, "near_atoms_angstrom": {"O149": [0.22, -0.35, 0.59], "Hf49": [-1.63, -0.57, -0.49], "Zr42": [1.47, 0.78, -0.79], "O107": [-0.18, 0.16, -2.08], "O131": [1.08, 2.11, 0.73], "O141": [-2.12, 0.3, 1.32], "Al180": [0.63, -2.17, 1.3], "O130": [1.5, -1.67, -1.37], "Al161": [-0.85, -0.13, 2.51], "O265": [-1.15, -2.49, 0.74], "O286": [0.97, -2.72, -0.53], "Al157": [1.43, 1.56, 2.36], "O114": [0.78, 2.57, -1.75], "O115": [-1.54, -2.01, -1.98], "O125": [-2.85, 0.82, -1.41], "O211": [0.22, -1.57, 2.91], "O253": [2.43, -1.88, 1.26], "Hf48": [0.36, 3.9, -0.14], "Zr43": [-1.05, -3.79, -1.03], "Hf47": [3.13, -2.78, -0.53], "O237": [0.88, -4.0, 1.98], "O110": [4.26, -1.97, -2.13], "O261": [4.75, -2.05, 0.59], "O137": [0.34, -5.38, -0.79], "O128": [-0.83, 5.32, -1.28], "O274": [3.25, -4.47, 0.53], "O120": [3.05, -4.25, -2.01]}}, "change of HSE06's formation energy in a cell of twice the area, eV": -0.02, "higher_forms_without_the_electronic_search": {"r²SCAN": [{"eV_higher": 0.58, "net_spin_moment_mu_B": 0, "new_bonds_angstrom": {"Hf38–O286": 2.22, "Zr42–O286": 2.72, "Hf47–O286": 2.14, "O130–O227": 1.47, "O137–O286": 1.47}, "broken_bonds_angstrom": {"Hf38–O130": 4.1}}, {"eV_higher": 0.75, "net_spin_moment_mu_B": 0, "new_bonds_angstrom": {"Zr43–O286": 2.32, "Hf47–O286": 2.16, "O130–O286": 1.48, "O137–Al155": 1.97, "O137–O237": 1.52, "Al153–O255": 2.15, "Al180–O286": 1.92}, "broken_bonds_angstrom": {"Hf47–O137": 3.67, "O137–Al180": 2.75}}, {"eV_higher": 0.99, "net_spin_moment_mu_B": 0, "new_bonds_angstrom": {"Hf38–O286": 2.26, "Hf47–O286": 2.27, "O130–O286": 1.39, "O137–O286": 1.55}, "broken_bonds_angstrom": {"Hf38–O130": 3.1}}, {"eV_higher": 1.39, "net_spin_moment_mu_B": 0, "new_bonds_angstrom": {"Zr43–O286": 2.61, "Hf49–O286": 2.32, "O130–O286": 1.43, "O131–Al165": 2.09, "O149–Al157": 2.07, "Al180–O286": 2.1}, "broken_bonds_angstrom": {"O149–Al180": 2.85}}]}}, {"charge": "+1", "formation_energy_eV": {"HSE06": 0.17, "HISS": -0.34, "r²SCAN": 0.63}, "in_HSE06": {"net_spin_moment_mu_B": 1, "atoms": [{"atom": "O286", "bonds_angstrom": {"O137": 1.311, "Al180": 2.106, "Hf47": 2.2, "Zr43": 2.279}, "bond_angles_degrees": [68.8, 96.8, 101.8, 107.7, 120.3, 155.5], "iao_charge": -0.24}, {"atom": "O137", "bonds_angstrom": {"O286": 1.311, "Zr43": 2.179}, "bond_angles_degrees": [77.1], "iao_charge": -0.12, "iao_charge_in_the_clean_stack": -0.78}, {"atom": "Hf47", "bonds_angstrom": {"O130": 2.065, "O274": 2.083, "O120": 2.088, "O110": 2.114, "O253": 2.124, "O261": 2.135, "O286": 2.2}, "iao_charge": 1.54, "iao_charge_in_the_clean_stack": 1.58}, {"atom": "Al180", "bonds_angstrom": {"O211": 1.754, "O253": 1.805, "O265": 1.866, "O149": 1.962, "O237": 1.996, "O286": 2.106}, "iao_charge": 1.21, "iao_charge_in_the_clean_stack": 1.2}], "new_bonds_angstrom": {"Zr43–O286": 2.28, "Hf47–O286": 2.2, "O137–O286": 1.31, "Al180–O286": 2.11}, "broken_bonds_angstrom": {"Hf47–O137": 3.08, "O137–Al180": 2.8}, "largest_move_of_a_host_atom_angstrom": {"within 5 Å": 1.34, "beyond": 0.15}, "hirshfeld_spins": {"O137": 0.55, "O286": 0.26}, "hyperfine_couplings_MHz": [{"atom": "O137", "isotope": "O-17", "isotropic": -53.3, "principal_values": [-266.7, 51.5, 55.2]}, {"atom": "O286", "isotope": "O-17", "isotropic": -34.3, "principal_values": [-135.1, 13.8, 18.5]}, {"atom": "O237", "isotope": "O-17", "isotropic": -7.3, "principal_values": [-33.2, 5.6, 5.7]}, {"atom": "O128", "isotope": "O-17", "isotropic": -8.7, "principal_values": [-23.9, -1.3, -1.0]}], "localised_orbitals": [{"eV": 2.26, "spin": "down", "filling": 0.0, "share_on_the_near_atoms": 0.95, "largest_shares": {"O137": 0.51, "O286": 0.25}}], "included_correction_for_periodic_images_eV": 0.06, "near_atoms_angstrom": {"O149": [0.17, -0.42, 0.62], "Hf49": [-1.64, -0.61, -0.48], "Zr42": [1.5, 0.69, -0.88], "O107": [-0.25, 0.16, -2.07], "O131": [1.06, 2.07, 0.62], "O141": [-2.14, 0.31, 1.31], "Al161": [-0.86, -0.13, 2.49], "Al180": [0.58, -2.19, 1.37], "O130": [1.73, -1.33, -1.5], "O265": [-1.16, -2.55, 0.78], "Al157": [1.39, 1.55, 2.27], "O115": [-1.53, -2.09, -1.94], "O253": [2.35, -1.88, 1.2], "O114": [0.76, 2.54, -1.87], "O125": [-2.89, 0.78, -1.39], "O211": [0.19, -1.57, 2.96], "O286": [0.97, -3.34, -0.35], "Hf47": [3.05, -2.67, -0.64], "Zr43": [-1.13, -3.93, -1.01], "O237": [0.9, -3.98, 2.18], "O137": [0.72, -4.59, -0.06], "O261": [4.69, -2.02, 0.56], "O110": [4.32, -1.99, -2.19], "O274": [3.28, -4.39, 0.51], "O120": [3.05, -4.23, -2.04]}}, "change of HSE06's formation energy in a cell of twice the area, eV": 0.0, "higher_forms_without_the_electronic_search": {"r²SCAN": [{"eV_higher": 0.16, "net_spin_moment_mu_B": 1, "new_bonds_angstrom": {"Zr42–O286": 2.08, "Hf49–O286": 2.04, "O149–Al157": 2.12, "O149–O286": 1.42}, "broken_bonds_angstrom": {"Hf49–O149": 3.03}}, {"eV_higher": 0.55, "net_spin_moment_mu_B": 1, "new_bonds_angstrom": {"Hf38–O286": 2.16, "Hf47–O286": 2.13, "O130–O286": 1.39}, "broken_bonds_angstrom": {"Hf38–O130": 3.07}}, {"eV_higher": 0.8, "net_spin_moment_mu_B": 1, "new_bonds_angstrom": {"Zr43–O286": 2.49, "Hf49–O286": 2.35, "O130–O286": 1.44, "O131–Al165": 2.09, "O149–Al157": 2.08, "Al180–O286": 2.19}, "broken_bonds_angstrom": {"O149–Al180": 2.81}}]}}, {"charge": "0", "formation_energy_eV": {"HSE06": 1.11, "HISS": 1.01, "r²SCAN": 1.08}, "in_HSE06": {"net_spin_moment_mu_B": 0, "atoms": [{"atom": "O286", "bonds_angstrom": {"O149": 1.394, "Hf49": 2.033, "Zr42": 2.092}, "bond_angles_degrees": [104.9, 121.3, 133.7], "iao_charge": -0.35}, {"atom": "Hf49", "bonds_angstrom": {"O125": 2.014, "O286": 2.033, "O115": 2.045, "O141": 2.094, "O139": 2.122, "O265": 2.371, "O107": 2.537}, "iao_charge": 1.59, "iao_charge_in_the_clean_stack": 1.6}, {"atom": "O149", "bonds_angstrom": {"O286": 1.394, "Al161": 1.891, "Al157": 2.045, "Al180": 2.242}, "bond_angles_degrees": [88.5, 90.4, 103.7, 114.5, 115.7, 136.9], "iao_charge": -0.41, "iao_charge_in_the_clean_stack": -0.81}], "new_bonds_angstrom": {"Zr42–O286": 2.09, "Hf49–O286": 2.03, "O149–Al157": 2.04, "O149–O286": 1.39}, "broken_bonds_angstrom": {"Hf49–O149": 3.0}, "largest_move_of_a_host_atom_angstrom": {"within 5 Å": 0.77, "beyond": 0.15}, "included_correction_for_periodic_images_eV": 0.0, "near_atoms_angstrom": {"O286": [0.0, 0.0, 0.0], "O149": [0.47, -0.21, 1.3], "Hf49": [-1.87, -0.58, -0.56], "Zr42": [1.61, 0.85, -1.02], "O107": [-0.21, 0.26, -2.29], "O141": [-2.13, 0.21, 1.36], "O131": [1.2, 2.17, 0.58], "O130": [1.83, -1.17, -1.61], "O265": [-1.15, -2.36, 0.84], "Al161": [-0.88, -0.26, 2.62], "Al180": [0.62, -2.44, 1.45], "Al157": [1.32, 1.41, 2.2], "O115": [-1.47, -2.03, -1.94], "O253": [2.37, -1.94, 1.31], "O114": [0.8, 2.64, -1.92], "O125": [-2.94, 0.87, -1.44], "O137": [0.9, -3.27, -0.2], "O139": [-3.55, -1.62, 0.22]}}, "change of HSE06's formation energy in a cell of twice the area, eV": 0.02, "higher_forms_without_the_electronic_search": {"HSE06": [{"eV_higher": 0.26, "net_spin_moment_mu_B": 0, "new_bonds_angstrom": {"Zr43–O286": 2.01, "Hf47–O286": 2.06, "Hf48–O137": 2.15, "O128–O137": 1.45, "Al180–O286": 1.81}, "broken_bonds_angstrom": {"Hf47–O137": 3.98, "Hf48–O108": 3.02, "O137–Al180": 3.99}}], "r²SCAN": [{"eV_higher": 0.16, "net_spin_moment_mu_B": 0, "new_bonds_angstrom": {"Zr43–O286": 2.03, "Hf47–O286": 2.06, "Hf48–O137": 2.15, "O128–O137": 1.48, "Al180–O286": 1.81}, "broken_bonds_angstrom": {"Hf47–O137": 3.92, "Hf48–O108": 3.03, "O137–Al180": 4.02}}, {"eV_higher": 0.28, "net_spin_moment_mu_B": 0, "new_bonds_angstrom": {"Zr43–O286": 2.02, "Hf47–O286": 2.09, "Hf48–O137": 2.34, "O137–Al154": 2.1, "O137–Al155": 1.97, "O137–O260": 1.54, "Al180–O286": 1.85}, "broken_bonds_angstrom": {"Zr43–O137": 2.85, "Hf47–O137": 5.01, "Hf48–O260": 3.07, "O137–Al180": 3.81}}, {"eV_higher": 0.85, "net_spin_moment_mu_B": 0, "new_bonds_angstrom": {"Zr31–O286": 2.46, "Zr42–O286": 2.12, "Hf47–O286": 2.2, "O130–O286": 1.45}, "broken_bonds_angstrom": {"Zr42–O130": 2.92, "O149–Al180": 2.63}}, {"eV_higher": 0.98, "net_spin_moment_mu_B": 2, "new_bonds_angstrom": {"Zr43–O286": 2.04, "Hf47–O286": 2.07, "Hf48–O137": 2.42, "O137–Al155": 1.91, "Al153–O255": 2.17, "Al180–O286": 1.83}, "broken_bonds_angstrom": {"Hf47–O137": 4.32, "Hf48–O260": 3.14, "O137–Al180": 3.29}}, {"eV_higher": 1.1, "net_spin_moment_mu_B": 0, "new_bonds_angstrom": {"Hf38–O286": 2.11, "Zr43–O286": 2.34, "Hf49–O286": 2.23, "O130–O286": 1.45, "O131–Al165": 2.1, "O149–Al157": 2.17}, "broken_bonds_angstrom": {"O149–Al180": 2.86}}, {"eV_higher": 1.18, "net_spin_moment_mu_B": 0, "new_bonds_angstrom": {"Zr43–O286": 2.46, "Hf49–O286": 2.2, "O130–O286": 1.46, "O131–Al165": 2.02, "O149–Al157": 1.94, "Al180–O286": 2.22}, "broken_bonds_angstrom": {"O149–Al180": 2.92}}]}}, {"charge": "−1", "formation_energy_eV": {"HSE06": 3.96, "HISS": 4.55, "r²SCAN": 2.82}, "in_HSE06": {"net_spin_moment_mu_B": 1, "atoms": [{"atom": "O286", "bonds_angstrom": {"Al180": 1.838, "Zr43": 2.032, "Hf47": 2.069}, "bond_angles_degrees": [99.8, 108.7, 150.4], "iao_charge": -0.78}, {"atom": "O260", "bonds_angstrom": {"Al154": 1.771, "Al155": 1.811}, "bond_angles_degrees": [112.2], "iao_charge": -0.6, "iao_charge_in_the_clean_stack": -0.92}, {"atom": "O137", "bonds_angstrom": {"Al155": 1.864, "Hf48": 2.198, "Zr43": 2.252}, "bond_angles_degrees": [104.1, 118.5, 136.3], "iao_charge": -0.73, "iao_charge_in_the_clean_stack": -0.78}, {"atom": "Hf47", "bonds_angstrom": {"O286": 2.069, "O130": 2.071, "O253": 2.101, "O120": 2.102, "O274": 2.108, "O261": 2.235, "O110": 2.243}, "iao_charge": 1.58, "iao_charge_in_the_clean_stack": 1.58}, {"atom": "Hf48", "bonds_angstrom": {"O145": 2.046, "O128": 2.049, "O138": 2.127, "O114": 2.172, "O137": 2.198, "O131": 2.243, "O108": 2.639}, "iao_charge": 1.69, "iao_charge_in_the_clean_stack": 1.69}, {"atom": "Al180", "bonds_angstrom": {"O211": 1.794, "O253": 1.823, "O286": 1.838, "O265": 1.871, "O237": 1.933, "O149": 2.252}, "iao_charge": 1.21, "iao_charge_in_the_clean_stack": 1.2}], "new_bonds_angstrom": {"Zr43–O286": 2.03, "Hf47–O286": 2.07, "Hf48–O137": 2.2, "O137–Al155": 1.86, "Al153–O255": 2.2, "Al180–O286": 1.84}, "broken_bonds_angstrom": {"Hf47–O137": 4.56, "Hf48–O260": 2.99, "O137–Al180": 3.41}, "largest_move_of_a_host_atom_angstrom": {"within 5 Å": 2.82, "beyond": 0.5}, "hirshfeld_spins": {"O260": 0.62, "O137": 0.3}, "hyperfine_couplings_MHz": [{"atom": "O260", "isotope": "O-17", "isotropic": -41.5, "principal_values": [-257.0, 65.4, 67.2]}, {"atom": "O137", "isotope": "O-17", "isotropic": -77.0, "principal_values": [-185.9, -22.7, -22.4]}, {"atom": "Al155", "isotope": "Al-27", "isotropic": -37.3, "principal_values": [-39.0, -37.7, -35.2]}, {"atom": "Zr43", "isotope": "Zr-91", "isotropic": -23.9, "principal_values": [-33.0, -19.5, -19.2]}], "localised_orbitals": [{"eV": 0.42, "spin": "down", "filling": 1.0, "share_on_the_near_atoms": 0.7, "largest_shares": {"O286": 0.24, "O137": 0.2, "O130": 0.12, "O274": 0.06}}, {"eV": 0.51, "spin": "up", "filling": 1.0, "share_on_the_near_atoms": 0.7, "largest_shares": {"O286": 0.23, "O237": 0.2, "O130": 0.08, "O231": 0.07}}, {"eV": 3.57, "spin": "down", "filling": 0.0, "share_on_the_near_atoms": 0.34, "largest_shares": {"O260": 0.58, "O137": 0.27}}], "included_correction_for_periodic_images_eV": 0.06, "near_atoms_angstrom": {"O149": [0.16, -0.28, 0.58], "Hf49": [-1.63, -0.63, -0.46], "Zr42": [1.47, 0.77, -0.89], "O107": [-0.27, 0.2, -2.09], "O131": [1.09, 2.18, 0.6], "Al161": [-0.83, -0.16, 2.41], "O141": [-2.17, 0.33, 1.31], "O130": [1.79, -1.2, -1.59], "Al180": [0.61, -2.36, 1.34], "O265": [-1.21, -2.41, 0.9], "Al157": [1.38, 1.59, 2.22], "O115": [-1.46, -2.11, -1.89], "O253": [2.35, -1.84, 1.23], "O114": [0.76, 2.59, -1.91], "O125": [-2.88, 0.8, -1.4], "O211": [0.25, -1.56, 2.91], "O286": [0.88, -3.25, -0.24], "O138": [-1.56, 3.35, 0.17], "Hf47": [2.83, -2.7, -0.62], "Hf48": [0.36, 4.07, -0.37], "Zr43": [-0.9, -4.02, -0.87], "O237": [0.96, -4.0, 2.29], "Al154": [-2.2, 4.06, 1.67], "O261": [4.63, -2.02, 0.51], "O145": [2.2, 4.58, 0.38], "O260": [-0.66, 4.54, 2.4], "O110": [4.28, -2.01, -2.19], "O274": [3.3, -4.4, 0.52], "O137": [-0.46, -5.54, 0.74], "O120": [3.07, -4.24, -2.04], "Al155": [-0.53, -5.0, 2.52], "O128": [-0.56, 5.38, -1.65], "O108": [2.07, 4.81, -2.24]}}, "change of HSE06's formation energy in a cell of twice the area, eV": 0.01, "higher_forms_without_the_electronic_search": {"r²SCAN": [{"eV_higher": 0.32, "net_spin_moment_mu_B": 1, "new_bonds_angstrom": {"Zr31–O130": 2.49, "Zr43–O286": 2.1, "Hf47–O286": 2.04, "Hf48–O137": 2.08, "Al180–O286": 1.8}, "broken_bonds_angstrom": {"Hf47–O137": 3.44, "O137–Al180": 3.53}}, {"eV_higher": 0.76, "net_spin_moment_mu_B": 1, "new_bonds_angstrom": {"Zr31–O130": 2.5, "Zr42–O286": 2.16, "Hf49–O286": 2.09, "O131–Al165": 1.94, "O149–Al157": 1.83, "Al180–O286": 1.95}, "broken_bonds_angstrom": {"Hf49–O149": 2.94, "O149–Al180": 3.08}}, {"eV_higher": 0.84, "net_spin_moment_mu_B": 1, "new_bonds_angstrom": {"Zr32–O286": 2.08, "Hf38–O286": 2.03, "Hf39–O99": 2.36, "Hf47–O286": 2.42}, "broken_bonds_angstrom": {"Hf38–O99": 3.06}}]}}, {"charge": "−2", "formation_energy_eV": {"HSE06": 6.05, "HISS": 7.22, "r²SCAN": 4.26}, "in_HSE06": {"net_spin_moment_mu_B": 0, "atoms": [{"atom": "O286", "bonds_angstrom": {"Al180": 1.817, "Hf47": 2.035, "Zr43": 2.063}, "bond_angles_degrees": [101.7, 108.3, 150.0], "iao_charge": -0.79}, {"atom": "Hf47", "bonds_angstrom": {"O286": 2.035, "O130": 2.081, "O120": 2.1, "O253": 2.106, "O274": 2.124, "O261": 2.231, "O110": 2.249}, "iao_charge": 1.57, "iao_charge_in_the_clean_stack": 1.58}, {"atom": "O137", "bonds_angstrom": {"Al155": 1.819, "Zr43": 2.017, "Hf48": 2.052}, "bond_angles_degrees": [111.0, 112.6, 136.2], "iao_charge": -0.75, "iao_charge_in_the_clean_stack": -0.78}, {"atom": "Hf48", "bonds_angstrom": {"O137": 2.052, "O128": 2.07, "O145": 2.075, "O138": 2.088, "O131": 2.297, "O260": 2.3, "O114": 2.653}, "iao_charge": 1.68, "iao_charge_in_the_clean_stack": 1.69}, {"atom": "O108", "bonds_angstrom": {"Hf37": 2.017, "Zr32": 2.046, "Zr41": 2.108}, "bond_angles_degrees": [109.9, 113.0, 116.6], "iao_charge": -0.75, "iao_charge_in_the_clean_stack": -0.77}, {"atom": "Al180", "bonds_angstrom": {"O211": 1.793, "O286": 1.817, "O253": 1.832, "O265": 1.884, "O237": 1.911}, "iao_charge": 1.22, "iao_charge_in_the_clean_stack": 1.2}], "new_bonds_angstrom": {"Zr43–O286": 2.06, "Hf47–O286": 2.03, "Hf48–O137": 2.05, "O137–Al155": 1.82, "Al153–O255": 2.17, "Al180–O286": 1.82}, "broken_bonds_angstrom": {"Hf47–O137": 4.34, "Hf48–O108": 3.12, "O137–Al180": 3.08}, "largest_move_of_a_host_atom_angstrom": {"within 5 Å": 2.52, "beyond": 0.55}, "included_correction_for_periodic_images_eV": 0.23, "near_atoms_angstrom": {"O149": [0.15, -0.19, 0.59], "Hf49": [-1.63, -0.6, -0.45], "Zr42": [1.44, 0.86, -0.89], "O107": [-0.28, 0.22, -2.08], "Al161": [-0.82, -0.17, 2.39], "O131": [1.1, 2.25, 0.63], "O141": [-2.19, 0.34, 1.33], "O130": [1.83, -1.13, -1.63], "O265": [-1.21, -2.35, 0.9], "Al180": [0.61, -2.41, 1.37], "Al157": [1.37, 1.59, 2.23], "O115": [-1.48, -2.06, -1.92], "O253": [2.35, -1.83, 1.25], "O286": [0.88, -3.14, -0.28], "O211": [0.25, -1.57, 2.91], "O114": [0.79, 2.58, -1.95], "O125": [-2.92, 0.79, -1.4], "O138": [-1.68, 3.31, 0.21], "Hf47": [2.83, -2.66, -0.63], "Zr43": [-0.89, -3.99, -0.91], "Hf48": [0.17, 4.26, 0.01], "O237": [0.97, -4.04, 2.31], "O260": [-0.57, 4.42, 2.18], "O261": [4.63, -2.0, 0.51], "Hf37": [2.62, 3.09, -3.15], "O145": [2.17, 4.65, 0.41], "O110": [4.3, -1.99, -2.19], "O137": [-0.45, -5.21, 0.63], "O274": [3.31, -4.37, 0.53], "O120": [3.07, -4.2, -2.03], "O128": [-0.57, 5.32, -1.6], "Al155": [-0.52, -5.12, 2.45], "O108": [2.16, 4.87, -2.31], "Zr32": [1.62, -4.95, -3.59], "Zr41": [3.66, 5.41, -0.92]}}, "change of HSE06's formation energy in a cell of twice the area, eV": 0.01, "higher_forms_without_the_electronic_search": {"r²SCAN": [{"eV_higher": 0.61, "net_spin_moment_mu_B": 0, "new_bonds_angstrom": {"Zr32–O137": 2.46, "Zr43–O286": 2.01, "Zr44–O128": 2.13, "Hf47–O286": 2.04, "Hf48–O137": 2.08, "Al180–O286": 1.8}, "broken_bonds_angstrom": {"Zr43–O128": 3.05, "Hf47–O137": 3.9, "Hf48–O108": 3.04, "O137–Al180": 4.2}}, {"eV_higher": 0.68, "net_spin_moment_mu_B": 0, "new_bonds_angstrom": {"Zr22–O82": 2.62, "Zr32–O286": 2.04, "Hf38–O286": 1.99, "Hf39–O99": 2.14, "Hf47–O286": 2.21, "Hf50–O100": 2.48}, "broken_bonds_angstrom": {"Hf38–O99": 3.13}}, {"eV_higher": 1.06, "net_spin_moment_mu_B": 0, "new_bonds_angstrom": {"Zr31–O130": 2.4, "Zr42–O286": 2.14, "Hf49–O286": 1.96, "O131–Al165": 1.89, "O149–Al157": 1.74, "Al177–O267": 2.22, "Al180–O286": 1.93}, "broken_bonds_angstrom": {"Hf49–O149": 3.12, "O149–Al180": 3.04}}]}}], "agreement_of_the_functionals": {"formation_energies_of_one_sign": "3 of 5"}, "run_times": ["r²SCAN relaxation in our DFT code (285 atoms): 179 s on 16 vCPUs (AMD EPYC).", "search of the defect's forms with the learned potential PET-MAD, 2 runs (286 atoms): 312 to 1,421 s each on 16 vCPUs (AMD EPYC, Intel Xeon).", "r²SCAN single point with a search for lower states in our DFT code (285 atoms): 318 s on 16 vCPUs (AMD EPYC).", "r²SCAN rough single points on the proposed forms in our DFT code, 8 runs (286 atoms): 221 to 281 s each on 16 vCPUs (AMD EPYC 9755, Intel Xeon 6975P-C).", "r²SCAN relaxation in our DFT code, 43 runs (285 to 286 atoms): 13 to 35 s each on one H100.", "relaxations with a learned potential, and not DFT, 10 runs (286 atoms): 10 to 24 s each on one shared H100.", "r²SCAN single point with a search for lower states in our DFT code, 5 runs (286 atoms): 16 to 18 s each on one H100.", "HSE06 relaxation in our DFT code (285 atoms): 685 s on 16 vCPUs (AMD EPYC).", "HSE06 single point with a search for lower states in our DFT code (285 atoms): 51 s on one H200.", "HSE06 relaxation in our DFT code, 14 runs (286 to 571 atoms): 21 to 170 s each on one H100.", "HSE06 single point with a search for lower states in our DFT code, 10 runs (286 atoms): 53 to 148 s each on one H100.", "HISS single point with a search for lower states in our DFT code, 5 runs (286 atoms): 67 to 72 s each on one H100.", "HISS single point with a search for lower states in our DFT code (285 atoms): 72 s on one H200.", "TASK single point with a search for lower states in our DFT code, 5 runs (286 atoms): 17 to 18 s each on one H100.", "TASK single point with a search for lower states in our DFT code (285 atoms): 287 s on 16 vCPUs (AMD EPYC)."]}